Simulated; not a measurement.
{"formula": "InCrBr6", "space_group": "C2", "property": "one free layer's structure and bands, and the energy to peel it off the crystal", "method": {"name": "r²SCAN+U+rVV10 (U = 1 eV on Cr), with HSE06 for the gap that is marked so", "program": "dft", "known_error": "Layers with moments or a Hubbard U are all but untested against measurement, and in our tests of r²SCAN+rVV10 on others its exfoliation energies lay within the wide scatter of measurements for three crystals and 35% under the one measurement for a fourth, the gaps of 11 monolayers were on average a fifth narrower than tunnelling spectra give on a substrate (which itself narrows them), and the ionisation energies of three dichalcogenides were within 0.15 eV of the usual values on a substrate, so that with the narrow gaps their affinities came out 0.4 to 0.6 eV too large, while wide-gap BN's ionisation energy was 1.5 eV too small. Those tests were all without HSE06."}, "notes": ["The gap is called direct or indirect in the zone of the layer's magnetic cell.", "X lies along the layer's a, and Y along its b.", "Here k is in the reciprocal vectors of the layer's cell.", "The layer's gap and levels depend on the Hubbard U, and on the program: in our tests on three such layers, two programs' gaps differed by 0.03 to 0.5 eV.", "The layer's values leave out spin–orbit coupling.", "The free layer keeps the order of spins that it has within the crystal, and no other was tried.", "The shortest contact between the crystal's layers is Br–Br.", "The layer was relaxed with about 14 Å of vacuum between its images, keeping its symmetry, and wasn't tested for distortions or unstable vibrations. Its cell is converged to about 0.3% by its stress, with any steps made between relaxations in fixed cells.", "The space group and the ground state are the bulk crystal's, as are the sizes of the errors in the later notes, though their warnings about the method hold for the layer too.", "The remaining notes are on the crystal's structure and ground state.", "In our tests on five chlorides and bromides, the gap in r²SCAN with a U was up to 1.5 eV too narrow.", "r²SCAN+U+rVV10 can choose the wrong magnetic order, or give one to a crystal that really has none."], "caution": "Some of these results are doubtful; see the notes after them.", "structure": {"free_layer": {"layer_group_in_its_standard_setting": "p312", "cell": {"a": 6.564, "b": 11.37, "gamma": 90.0}, "columns": ["element", "x", "y", "height_Å", "moment_within_its_sphere_μB"], "atoms": [["In", 0.0, 0.3333, 0.0, 0.0], ["In", 0.5, 0.8333, 0.0, 0.0], ["Cr", 0.0, 0.0, 0.0, 2.9], ["Cr", 0.5, 0.5, 0.0, -2.9], ["Br", 0.3101, 0.9958, -1.49, -0.03], ["Br", 0.3513, 0.6571, -1.49, 0.03], ["Br", 0.8101, 0.4958, -1.49, 0.03], ["Br", 0.8513, 0.1571, -1.49, -0.03], ["Br", 0.3387, 0.347, -1.489, 0.03], ["Br", 0.8387, 0.847, -1.489, -0.03], ["Br", 0.1613, 0.847, 1.489, -0.03], ["Br", 0.6613, 0.347, 1.489, 0.03], ["Br", 0.1487, 0.1571, 1.49, -0.03], ["Br", 0.1899, 0.4958, 1.49, 0.03], ["Br", 0.6487, 0.6571, 1.49, 0.03], ["Br", 0.6899, 0.9958, 1.49, -0.03]], "relaxed_in": "r²SCAN+U+rVV10 (U = 1 eV on Cr)"}, "bulk_crystal": {"cell": {"a": 6.56, "b": 11.345, "c": 6.57, "beta": 108.96}, "sites": [["In", "2a", 0, 0, 0], ["Cr", "2a", 0, 0.6669, 0], ["Br", "4c", 0.2268, 0.8242, 0.2419], ["Br", "4c", 0.2345, 0.664, 0.7632], ["Br", "4c", 0.2379, 0.5129, 0.2396]], "relaxed_in": "r²SCAN+U+rVV10 (U = 1 eV on Cr)", "starting_structure": "a calculated one from the Open Quantum Materials Database"}}, "values": {"exfoliation_energy_meV_per_Å2": 12.4, "exfoliation_energy_meV_per_atom": 58, "layer_band_gap_eV": 2.5, "layer_gap_is_direct": null, "layer_least_direct_gap_eV": 2.53, "layer_least_direct_gap_at": "a point near k = (0.12, 0.5)", "layer_band_gap_hse06_eV": 3.4, "layer_ionisation_energy_eV": 7.44, "layer_electron_affinity_eV": 4.94, "layer_magnetic_order": "antiferromagnetic", "layer_thickness_between_outermost_nuclei_Å": 2.98, "layer_strain_when_freed_percent": {"least": 0.1, "greatest": 0.2}, "layer_spacing_in_the_crystal_Å": 6.21, "shortest_contact_between_layers_Å": 3.81}, "ground_state": {"method": "r²SCAN+U+rVV10", "program": "dft", "energy_above_hull_meV_per_atom": 7, "magnetic_order": "antiferromagnetic"}, "notes_on_the_results": {"notes": ["The layer's gap comes out indirect, with its valence top at Γ and its conduction bottom at X, but by under 0.1 eV, too little for the method to settle.", "In HSE06, by the DFT code, at the same positions and without spin–orbit coupling, the layer's gap is 3.40 eV. The crystal's gap in HSE06 is 3.18 eV.", "The cell given is the layer's magnetic one, with 2 times the area of its chemical cell."]}, "run_times": {"this_property": ["r²SCAN+U+rVV10 single point, 10 runs (16 atoms, spin-polarised): from 8 s (8 k-points, cell with vacuum) to 24 s (40 k-points) on 16 vCPUs, summing to 2.5 min.", "r²SCAN+U+rVV10 relaxation in a fixed cell, 5 runs (16 atoms, 8 k-points, spin-polarised, cell with vacuum, 4 steps): 20 to 35 s each on 16 vCPUs (Intel Xeon), summing to 2.2 min.", "r²SCAN+U+rVV10 single point with band energies, 2 runs (16 atoms, 8 k-points, spin-polarised, cell with vacuum): 52 s (bands at 34 k-points) and 67 s (bands at 36 k-points) on 16 vCPUs (Intel Xeon).", "HSE06 single point with band energies, 2 runs (16 atoms, spin-polarised): 48 s (24 k-points, bands at 1 k-point) and 1.9 min (4 k-points, bands at 4 k-points, cell with vacuum) on 32 vCPUs (Intel Xeon).", "Together these used 3.2 vCPU-hours."]}}